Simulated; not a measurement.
{"step": "Al(CH3)Cl* → Al(CH3)* + Cl*", "face": "Mo(111)", "about": "Part of a network of reactions for the thermal atomic layer deposition of Mo on itself. The slab was cut from the crystal at rev-vdW-DF2's lattice (a = 3.149 Å), and is 9.7 Å thick, with its lowest 50% of atoms held. In rev-vdW-DF2 its surface energy is 8% above that of the lowest face that was tried, (110). In rev-vdW-DF2's tests of this slab with Cl, CO and an adatom, a finer k-mesh than the energies' moved an energy of adsorption by up to 0.03 eV (1.5%), a wider cell (where the site was the same) by 0.010 eV (0.6%), and more held layers by 0.06 eV (3.7%), where the percentages are of those energies' mean size.", "method": "Plane-wave PAW DFT in our DFT code. rev-vdW-DF2 made the structures and vibrations, from starts that learned potentials proposed, and r²SCAN+rVV10, optB88-vdW and RPBE are single points on those structures. optB88-vdW is close kin to rev-vdW-DF2, so their agreement shows little, and RPBE has no dispersion, so it binds large fragments too weakly. A star marks what is adsorbed. Each fragment is alone in its cell on a clean face, where a film that grows is crowded and rough. Energies are electronic, with no zero-point energy unless they say so. The slab is Mo84, with its lowest 42 atoms held, in a cell of 1.20 nm² by 25 Å, with a dipole correction. Its k-mesh is 2×2 shifted for structures and 3×3 shifted for energies, which are extrapolated from a Gaussian smearing of 0.2 eV. Each energy had a search for lower electronic states. rev-vdW-DF2's also tested for a magnet, and the other methods have spin only where it found one. Wavenumbers are with the slab held still, so by the reduced mass the stretch of a bond to one of its atoms is too low, by up to about half where that atom is much the lighter. Reactants and products are each at their lowest found, and apart, from runs that aren't among those timed here. Atoms count as bonded within 1.22 times the sum of their covalent radii plus 0.1 Å, and hollows of different stacking aren't told apart.", "search": "The learned potential PET-MAD began 18 scans and 40 guesses with the bonds half made, and refined the lowest, which it also tried at 24 other places. Another learned potential climbed from 32 copies of the lowest tops. DFT tried 3 of the lowest paths, and a lower one may exist. Moves between sites and conformers are taken to be faster than the step. One calculator jumped between all these structures, which is the likely cause of any warning on its trajectory's energy.", "known_errors": ["Against 15 barriers of small molecules on Ru, Rh, Ir and NiAl, derived from measurements (three are those of functionals that match molecular beams, one of them RPBE), the mean absolute error was 0.41 eV (46% of the mean size) in rev-vdW-DF2, 0.50 (55%) in r²SCAN+rVV10, 0.35 (39%) in optB88-vdW and 0.16 (18%) in RPBE. On average rev-vdW-DF2 put the 7 from the gas 0.56 eV (77%) too low, the 5 splittings on the surface 0.29 eV (31%) too low and the 3 recombinations 0.28 eV (22%) too high. In rev-vdW-DF2, 29 differences between them of over 0.2 eV (0.87 on average) were 58% off, and 86% had the right sign. So rev-vdW-DF2 missed our pass mark (0.2 eV and 25%, with differences under 50% off and 85% right in sign). RPBE met it. Trends between faces are barely tested. No measured case had a halogen, a precursor or a large ligand, or was on Mo or a silicide.", "In all 26 whole reactions that were checked against tabulated enthalpies (of metal halides, carbonyls and RuO₄), all four methods put the way from the gaseous precursor to the film too far uphill, by a mean 1.6 to 1.9 eV a molecule (47% to 57% of the mean size). Their spread doesn't show this error, and how it's shared among the steps is unknown.", "A random 162 steps were searched again on PET-MAD alone, about three times as hard and from another seed. In rev-vdW-DF2 its top was over 0.1 eV lower (about 14% of a typical barrier) in 24, and that much higher in 11. Only 10 of the lower ones were converged saddles that lead to the products, and those were at most 0.5 eV lower.", "As a test of the program alone, VASP made r²SCAN+rVV10 single points on the same structures for 1099 steps of smaller fragments without spin. Its barriers differed from our DFT code's by a mean 0.004 eV (0.6% of their mean size), and by at most 0.03."], "outcome": "The top is a saddle that was converged on DFT's forces, with a negative curvature along its mode. DFT relaxations from its two sides gave the structures before and after it. Those could stop at 0.05 eV/Å, so either may be a shelf and no true minimum.", "top_above_the_reactants_eV": {"rev-vdW-DF2": 0.21, "r²SCAN+rVV10": 0.24, "optB88-vdW": 0.19, "RPBE": 0.17, "range": "0.07 eV, 35% of their mean size (0.05 eV without RPBE)"}, "reaction_energy_eV": {"rev-vdW-DF2": -0.2, "r²SCAN+rVV10": -0.26, "optB88-vdW": -0.18, "RPBE": -0.13, "range": "0.13 eV, 68% of their mean size (0.08 eV without RPBE)", "signs": "agree"}, "rates": {"about": "By transition-state theory, at kT/h over the highest in free energy of the top and the two sides, with no tunnelling, diffusion or count of equivalent paths. Where two fragments meet, a constant is per site, and is to be multiplied by both coverages. The adsorbate's atoms vibrate harmonically on a rigid slab, with imaginary modes and those under 50 cm⁻¹ raised to that, which understates the entropy of what is loosely bound.", "°C": [200, 300, 400], "forward": {"rev-vdW-DF2_zero_point_change_to_the_top_eV": -0.02, "rev-vdW-DF2_prefactor_over_the_top_at_300_°C_per_s": "4.9e+12", "log10_rate_constant_per_s": {"rev-vdW-DF2": [10.6, 11.0, 11.3], "r²SCAN+rVV10": [10.3, 10.7, 11.0], "optB88-vdW": [10.8, 11.2, 11.4], "RPBE": [11.1, 11.4, 11.6], "range": [0.8, 0.7, 0.6], "range_without_RPBE": [0.5, 0.5, 0.4]}}, "backward": {"rev-vdW-DF2_zero_point_change_to_the_top_eV": 0.0, "rev-vdW-DF2_prefactor_over_the_top_at_300_°C_per_s": "1.7e+12", "log10_rate_constant_per_s": {"rev-vdW-DF2": [7.9, 8.7, 9.2], "r²SCAN+rVV10": [6.9, 7.8, 8.5], "optB88-vdW": [8.3, 9.0, 9.4], "RPBE": [9.0, 9.6, 10.0], "range": [2.1, 1.8, 1.5], "range_without_RPBE": [1.4, 1.2, 0.9]}}}, "in_rev-vdW-DF2": {"apart": {"Al(CH3)Cl*": "Al to 7 Mo; C to 1 Mo; Cl to 1 Mo", "Al(CH3)*": "Al to 7 Mo; C to 1 Mo", "Cl*": "Cl to 3 Mo"}, "along_the_path": {"before": {"eV_against_the_top_on_the_structures_mesh": -0.2, "parting_Al1–Cl6_Å": 2.37, "bonded": "Al to 7 Mo; C to 1 Mo; Cl to 1 Mo"}, "top": {"eV_against_the_top_on_the_structures_mesh": 0.0, "parting_Al1–Cl6_Å": 3.86, "bonded": "Al to 7 Mo; C to 1 Mo; Cl to 1 Mo"}, "after": {"eV_against_the_top_on_the_structures_mesh": -0.44, "parting_Al1–Cl6_Å": 4.61, "bonded": "Al to 7 Mo; C to 1 Mo; Cl to 2 Mo"}}, "at_the_top": {"bonds_to_the_slab_Å": {"Al1–Mo(s)": [2.61, 2.67, 2.73, 2.83, 2.98, 3.05, 3.08], "C2–Mo(s)": [2.32], "Cl6–Mo(s)": [2.33]}, "own_bonds_Å": {"Al1–C2": 2.16, "C2–H3": 1.11, "C2–H4": 1.1, "C2–H5": 1.11}, "bader_charge_e": -0.29, "bader_charges_e": {"Al1": 0.95, "C2": -0.72, "H3": 0.02, "H4": 0.03, "H5": 0.04, "Cl6": -0.6}, "work_function_eV": {"clean": 4.27, "with_it": 4.36}, "d_band_centre_of_the_bonded_atoms_when_clean_eV": -0.17, "largest_move_of_a_slab_atom_Å": 0.19, "wavenumbers_cm-1": "57i 47 100 164 176 212 250 267 283 419 484 591 1161 1348 1372 2825 2903 2963", "structure_Å": "Al1 0.00 0.00 0.99; C2 1.62 -0.59 2.29; H3 2.17 -1.56 2.28; H4 2.26 0.20 2.72; H5 0.81 -0.78 3.02; Cl6 -2.28 -2.81 2.31; Mo(s) -0.06 -0.08 -1.62; Mo(s) 1.61 1.86 -0.69; Mo(s) -2.54 0.40 -0.65; Mo(s) 0.75 -2.46 -0.70; Mo(s) -0.90 2.39 0.01; Mo(s) 2.47 -0.55 0.13; Mo(s) -1.76 -2.05 0.16"}}, "run_times": ["a search for a fragment's poses with the learned potential PET-MAD (90 atoms): 469 s on 16 vCPUs (AMD EPYC).", "a search for a step's saddles with the learned potential PET-MAD (90 atoms): 767 s on 16 vCPUs (AMD EPYC).", "rev-vdW-DF2 search for a saddle and its ends in our DFT code, with the learned potential PET-MAD choosing the steps (90 atoms): 929 s on 16 vCPUs (AMD EPYC).", "rev-vdW-DF2 relaxation of a slab in our DFT code (84 atoms): 71 s on 16 vCPUs (Intel Xeon).", "rev-vdW-DF2 single point on a slab in our DFT code, with a search for lower electronic states, 3 runs (84 to 90 atoms): 55 to 929 s each on 16 vCPUs (AMD EPYC, Intel Xeon).", "r²SCAN+rVV10 single point on a slab in our DFT code, with a search for lower electronic states, 2 runs (84 to 90 atoms): 183 to 378 s each on 16 vCPUs (AMD EPYC).", "optB88-vdW single point on a slab in our DFT code, with a search for lower electronic states, 2 runs (84 to 90 atoms): 81 to 110 s each on 16 vCPUs (Intel Xeon).", "RPBE single point on a slab in our DFT code, with a search for lower electronic states, 2 runs (84 to 90 atoms): 80 to 168 s each on 16 vCPUs (Intel Xeon).", "searches for saddles and their ends with a learned potential, and not DFT (90 atoms): 28 s on one shared H100.", "rev-vdW-DF2 force constants of an adsorbate by finite differences in our DFT code (90 atoms): 838 s on 16 vCPUs (AMD EPYC)."]}